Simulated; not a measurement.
{"formula": "Cs2CuF6", "space_group": "I4/mmm", "property": "surface energy and band edges", "of": {"face": "(1 0 1)", "termination": "Cs, with 3 F at 0.23 Å beneath it as cut"}, "method": {"name": "r²SCAN on a slab, with HSE06 for the band edges that are marked so", "program": "dft", "known_error": "Magnets with a gap are untested, and on ten faces of other crystals ionisation energies were on average 0.8 eV too low in r²SCAN and 0.4 eV off in HSE06, and up to 1.7 and 1.1 too low."}, "notes": ["The slab was started in the crystal's magnetic order, and no other was tried at the face.", "The moments are sizes, for each element's outermost atoms, however deep those lie. Each is within a sphere whose radius is about 0.4 of its atom's shortest bond, so a change in that bond at the face changes the value by that alone.", "The cut breaks 17.4 Cs–F (3.16 to 3.24 Å) bonds per nm², for the two new faces together.", "The slab's atoms weren't shaken in DFT, so any distortion that orders the orbitals at the face may have been missed. In our tests with a U on six faces whose ions have a choice of orbitals, shaking lowered two surface energies, by 12 and 23%.", "The slab is bare and stoichiometric. A learned potential (PET-OMat) chose its cut and starting positions, from which r²SCAN relaxed it, with its middle held. A reconstruction may have been missed.", "The remaining notes are on the crystal's structure and ground state.", "r²SCAN can choose the wrong magnetic order, or give one to a crystal that really has none."], "caution": "Some of these results are doubtful; see the notes after them.", "values": {"surface_energy_J_per_m2": 0.12, "ionisation_energy_eV": 7.26, "electron_affinity_eV": 6.95, "ionisation_energy_hse06_eV": 8.64, "electron_affinity_hse06_eV": 6.66, "gap_at_face_eV": 0.31, "tensile_surface_stress_averaged_over_directions_N_per_m": 0.3, "outer_atoms_move_out_from_slab_middle_A": {"Cs": -0.08}, "moment_within_spheres_of_topmost_atoms_μB": {"Cu": 0.52}, "their_moment_within_spheres_in_the_crystal_μB": {"Cu": 0.52}}, "structure": {"cell": {"a": 6.425, "c": 8.615}, "sites": [["Cs", "4d", 0, 0.5, 0.25], ["Cu", "2a", 0, 0, 0], ["F", "4e", 0, 0, 0.2038], ["F", "8h", 0.2047, 0.2047, 0]], "relaxed_in": "r²SCAN", "starting_structure": "a measured one from the Crystallography Open Database", "slab": {"atoms": 36, "thickness_A": 20.6, "surface_cell": {"a": 6.42, "b": 6.26, "gamma": 120.9}}}, "ground_state": {"method": "r²SCAN", "program": "dft", "energy_above_hull_meV_per_atom": 0, "magnetic_order": "ferromagnetic", "kind_of_order_is_decided_in_this_method": false}, "notes_on_the_results": {"notes": ["The face is weakly bound and r²SCAN lacks long-range dispersion forces, so its surface energy may be too low.", "The remaining notes are on the crystal's structure and ground state.", "The crystal's relaxation began in space group Fm-3m with 9 atoms in the primitive cell, and didn't keep that symmetry.", "Learned potentials relaxed some other structures of this formula and put them higher, and DFT didn't calculate them, so one may still be lower.", "The magnetic order is undecided, since the lowest states are too close to rank with confidence.", "Without a U, the gap in r²SCAN of a compound with moments on an open d shell can be several times too narrow."]}, "run_times": {"this_property": ["The learned potential PET-OMat, first guess at the structure, which DFT may not use (9 atoms): 10 s on 4 vCPUs (AMD EPYC).", "The learned potential PET-OMat, screening and relaxations of candidate slabs, 3 runs (at most 96 atoms): from 51 s (1 face) to 3.6 min (13 faces) on 16 vCPUs (AMD EPYC), summing to 5.4 min.", "r²SCAN relaxation in a fixed cell, 7 runs (spin-polarised, cell with vacuum): from 29 s (36 atoms, 16 k-points, 2 steps) to 1.7 min (54 atoms, 30 k-points, 6 steps) on 16 vCPUs (AMD EPYC), summing to 7.5 min.", "r²SCAN single point, 10 runs (spin-polarised): from 14 s (27 atoms, 9 k-points, cell with vacuum) to 2.0 min (54 atoms, 63 k-points, cell with vacuum) on 16 vCPUs (AMD EPYC), summing to 8.0 min.", "r²SCAN single point, 2 runs (9 atoms, spin-polarised): 17 s (175 k-points) and 22 s (220 k-points) on 4 vCPUs (AMD EPYC).", "r²SCAN single point with band energies, 3 runs (spin-polarised, cell with vacuum): from 57 s (36 atoms, 25 k-points, bands at 13 k-points) to 2.8 min (54 atoms, 63 k-points, bands at 16 k-points) on 16 vCPUs (AMD EPYC), summing to 5.6 min.", "r²SCAN single point with band energies, 2 runs (9 atoms, bands at 1 k-point, spin-polarised): 7 s (75 k-points) and 9 s (5×5×5 k-mesh) on 4 vCPUs (AMD EPYC).", "HSE06 single point with band energies (9 atoms, 75 k-points, bands at 1 k-point, spin-polarised): 40 s on 16 vCPUs (AMD EPYC).", "HSE06 single point, 3 runs (spin-polarised, cell with vacuum): from 87 s (27 atoms, 9 k-points) to 4.7 min (36 atoms, 12 k-points) on 16 vCPUs (AMD EPYC), summing to 9.2 min.", "Together these used 9.8 vCPU-hours.", "These runs were for 3 cuts of its faces together."]}}